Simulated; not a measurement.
{"formula": "Sc2Te3", "space_group": "P2_1/m", "property": "surface energy and band edges", "of": {"face": "(0 0 1)", "termination": "Te, with Sc at 1.52 Å beneath it as cut"}, "method": {"name": "r²SCAN+rVV10 on a slab, with HSE06 for the band edges that are marked so", "program": "dft", "known_error": "In our tests on ten faces, ionisation energies were on average 0.4 eV off in HSE06 and 0.8 in r²SCAN, and up to 1.1 and 1.7 too low (MgO), and seven faces' affinities 0.3 and 0.4 eV off on average, and up to 0.9 and 1.2; the surface energy is untested."}, "notes": ["The cut isn't flat, but goes round some atoms.", "The cut breaks 6.8 Sc–Te (2.83 Å) bonds per nm², for the two new faces together.", "The slab is bare and stoichiometric. A learned potential (PET-OMat) chose its cut and starting positions, from which r²SCAN+rVV10 relaxed it, with its middle held. A reconstruction may have been missed.", "The remaining notes are on the crystal's structure and ground state.", "The ground state's two gaps alone don't show whether spin–orbit coupling has inverted the bands.", "With spin–orbit coupling a gap in r²SCAN+rVV10 is usually too narrow, unless the bands are inverted, so it needn't be nearer the real one than the gap without."], "caution": "Some of these results are doubtful; see the notes after them.", "structure": {"cell": {"a": 7.201, "b": 4.113, "c": 10.368, "beta": 102.78}, "sites": [["Sc", "2e", 0.1324, 0.25, 0.1464], ["Sc", "2e", 0.2701, 0.25, 0.5102], ["Te", "2e", 0.5217, 0.25, 0.3256], ["Te", "2e", 0.748, 0.25, 0.0043], ["Te", "2e", 0.9657, 0.25, 0.6608]], "relaxed_in": "r²SCAN+rVV10", "starting_structure": "a calculated one from the Alexandria database", "slab": {"atoms": 30, "thickness_A": 30.3, "surface_cell": {"a": 4.11, "b": 7.2, "gamma": 90.0}}}, "values": {"surface_energy_J_per_m2": 0.71, "ionisation_energy_eV": 6.25, "electron_affinity_eV": 5.8, "ionisation_energy_hse06_eV": 6.51, "electron_affinity_hse06_eV": 5.65, "gap_at_face_eV": 0.46, "tensile_surface_stress_averaged_over_directions_N_per_m": 0.2, "outer_atoms_move_out_from_slab_middle_A": {"Te": 0.15}}, "ground_state": {"method": "r²SCAN+rVV10", "program": "dft", "energy_above_hull_meV_per_atom": 15, "magnetic_order": "none"}, "notes_on_the_results": {"notes": ["The values leave out spin–orbit coupling, which takes the crystal's gap from 0.46 to 0.19 eV, and can move both band edges. If it inverts the bands, the real face may have states that cross the gap.", "The remaining notes are on the crystal's structure and ground state.", "The crystal lies 15 meV per atom above another structure of this formula, a measured one (COD 9008008) in space group Fddd.", "In r²SCAN+rVV10, a gap as narrow as this crystal's is often half the real one, or less."]}, "run_times": {"this_property": ["The learned potential PET-OMat, first guess at the structure, which DFT may not use (10 atoms): 13 s on 4 vCPUs (AMD EPYC).", "The learned potential PET-OMat, screening and relaxations of candidate slabs, 3 runs (at most 128 atoms): from 60 s (1 face) to 3.5 min (13 faces) on 16 vCPUs, summing to 5.5 min.", "r²SCAN+rVV10 relaxation in a fixed cell, 6 runs (cell with vacuum): from 17 s (20 atoms, 12 k-points, 4 steps) to 47 s (30 atoms, 12 k-points, 5 steps) on 16 vCPUs (AMD EPYC), summing to 3.3 min.", "r²SCAN+rVV10 single point, 7 runs (cell with vacuum): from 10 s (20 atoms, 21 k-points) to 35 s (50 atoms, 14 k-points) on 16 vCPUs (AMD EPYC), summing to 2.3 min.", "r²SCAN+rVV10 single point, 5 runs: from 16 s (10 atoms, 126 k-points) to 22 s (20 atoms, 8 k-points, cell with vacuum) on 4 vCPUs (AMD EPYC), summing to 94 s.", "r²SCAN+rVV10 single point with band energies, 3 runs (cell with vacuum): from 44 s (30 atoms, 21 k-points, bands at 21 k-points) to 77 s (50 atoms, 14 k-points, bands at 21 k-points) on 16 vCPUs (AMD EPYC), summing to 2.8 min.", "r²SCAN+rVV10 single point with band energies, 2 runs (10 atoms, bands at 1 k-point): 11 s (70 k-points) and 11 s (72 k-points) on 4 vCPUs (AMD EPYC).", "HSE06 single point with band energies (10 atoms, 70 k-points, bands at 3 k-points): 34 s on 16 vCPUs (AMD EPYC).", "HSE06 single point, 3 runs (cell with vacuum): from 44 s (20 atoms, 12 k-points) to 1.9 min (30 atoms, 8 k-points) on 16 vCPUs (AMD EPYC), summing to 3.5 min.", "Together these used 4.9 vCPU-hours.", "These runs were for 3 cuts of its faces together."]}}